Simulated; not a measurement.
{"material": "amorphous SiO₂/largely crystalline HfO₂ with an oxide layer of 75% W and 25% Sr", "family": "dipole layers between amorphous silica and largely crystalline hafnia", "design": {"dopant": "W", "codopant": "Sr", "share": 25}, "added_cations_1e14_per_cm2": {"Sr": 1.81, "W": 5.44}, "method": "Learned potentials made this structure. NEP89 quenched the two films, and PET-MAD relaxed them, and then, with every mass set to 25 u, melted the middle of the stack at 5000 K, held it at 3200 K for 4.5 ps, cooled it to 1400 K in 9 ps and then to 100 K, and relaxed it. r²SCAN at 500 eV (PAW, Γ point, dipole correction) then relaxed it for up to 12 steps, towards 0.12 eV/Å. Atoms tagged 0 stayed where the potentials put them, and those tagged 2 moved as one body. The undoped stacks' and crystalline oxides' values were calculated beforehand in the DFT code, with the same PAW files. A threshold shift is the vacuum step of a blank, which is the same stack with a layer of HfO₂, less this stack's.", "check_against_measurements": "This method missed its check: for six elements, differences between mean shifts were 0.32 V off, where 0.25 was allowed and predicting no change gives 0.44. That supports a large change's direction, and not its size. The other quantities are unchecked. Measured with Sr alone, in other stacks: the most negative of five caps of unknown dose (Kirsch et al., Applied Physics Letters, 2008), whose shifts were 0.25 to 0.6 V in size (Sivasubramani et al., VLSI Symposium 2007). No measured shift was compared for W.", "limits": "There is no silicon channel, gate metal or fixed charge, and the layer was put at the interface by hand. The potentials have no explicit long-range electrostatics. PET-MAD's energies favour large dipoles more than r²SCAN's do, so it probably exaggerates differences between layers. The slab's free faces can set its gap. The melt's height is fixed by an assumed volume for each oxide, which the added thickness mostly repeats.", "note": "This is one small glass. Its step scatters from glass to glass by 0.6 to 1.2 V, depending on the layer, so only the mean of many is a prediction. A state's shares are as the DFT code divides it among the atoms, and another division would give other shares.", "zero_of_the_shifts": "The blank only adds HfO₂ to HfO₂, which should shift nothing, yet its vacuum step lies 0.26 ± 0.05 V from that of the stack with no layer, for an unknown cause. So the zero of these shifts is unsure by about that much, and those from the blank were mostly more negative than the measured ones.", "threshold_shift_of_all_cells_V": {"mean": -0.501, "standard_error": 0.077, "cells": 128, "mean_from_the_stack_with_no_layer": -0.236}, "r2SCAN": {"vacuum_step_hafnia_less_silica_eV": -2.455, "slab_gap_eV": 2.311, "highest_filled_state_shares": {"O": 0.96, "Si": 0.04, "Hf": 0.0, "Sr": 0.0, "W": 0.0}, "lowest_empty_state_shares": {"O": 0.37, "Si": 0.0, "Hf": 0.06, "Sr": 0.0, "W": 0.57}, "threshold_shift_V": 1.086, "largest_force_left_eV_per_angstrom": 0.096, "dopants": {"Sr": {"effective_coordination_number": 6.02, "oxygen_bond_angstrom": 2.545, "share_of_its_oxygens_on_Si": 0.0, "share_of_its_oxygens_on_Hf": 0.57}, "W": {"effective_coordination_number": 4.34, "oxygen_bond_angstrom": 1.82, "share_of_its_oxygens_on_Si": 0.19, "share_of_its_oxygens_on_Hf": 0.52}}, "Si_O_Si_bridges": 46, "oxygens_on_one_Si": 5, "O_O_bonds": 0}, "structure_from_the_learned_potentials": {"cell_angstrom": [10.5, 10.5, 30.0], "elements": "O O Si O O O O Si Si O O Si O O O Si O O Si Si Si O O Si O O O Si O O Si Si O O O O O Si Si O O O Si Si O O Si O O Si O O O O O O O O O Si O Si Si O O O O Si Si O O Si Hf O O O Hf Hf O O O Hf O Hf O Hf Hf O O Hf Hf O O O O Hf O O O O Hf Hf O Hf Hf O O O O O O O O O Hf Hf Hf Hf O O O O O Hf O O Hf O O O O Hf O O O Hf Hf O O O Hf O O O Sr O O O W O O W O O O O W W Sr O O O O O O W O O O O W O", "tags": "1000101110101100011011011111001100111011010100010001010111100101000010001122121211112122222221222112121221121122111212221221111111121222112212211111111111111111111111111111", "positions_angstrom": [[9.545, 2.493, 10.429], [0.514, 7.755, 7.863], [7.578, 5.099, 5.901], [5.448, 2.96, 7.255], [3.16, 0.022, 10.752], [6.96, 9.418, 5.684], [2.002, 9.268, 13.594], [9.056, 3.458, 11.634], [2.62, 0.553, 9.314], [1.35, 4.02, 5.317], [0.575, 7.155, 14.957], [0.034, 3.964, 6.301], [1.226, 1.303, 9.609], [5.878, 0.977, 13.124], [3.249, 5.728, 5.547], [6.077, 6.374, 8.155], [7.47, 6.648, 5.327], [9.591, 6.216, 9.245], [10.139, 1.065, 9.94], [3.808, 7.034, 6.311], [3.886, 3.89, 11.244], [3.651, 5.491, 11.412], [5.039, 7.69, 5.482], [6.308, 2.079, 11.973], [1.847, 4.922, 13.877], [5.224, 9.488, 9.598], [5.175, 3.251, 11.988], [6.114, 9.87, 12.988], [6.71, 7.757, 7.588], [0.316, 5.029, 7.493], [6.529, 10.453, 9.566], [4.16, 9.25, 10.771], [4.504, 6.445, 7.685], [2.979, 3.756, 7.388], [6.316, 1.276, 10.543], [4.956, 9.147, 12.158], [2.342, 2.031, 17.158], [4.164, 3.02, 8.212], [8.332, 6.263, 10.262], [9.904, 10.341, 10.979], [4.05, 3.232, 5.064], [1.798, 6.028, 9.519], [5.555, 2.891, 5.649], [2.585, 6.559, 10.846], [9.461, 0.794, 8.495], [3.743, 1.508, 8.621], [9.966, 0.881, 6.966], [7.787, 9.619, 10.036], [0.534, 10.145, 6.653], [2.902, 4.169, 5.797], [2.411, 9.718, 8.392], [6.756, 6.273, 9.666], [6.595, 4.036, 5.137], [0.715, 4.103, 16.147], [0.008, 2.388, 6.689], [10.48, 2.128, 17.943], [7.621, 9.664, 12.545], [2.504, 3.258, 11.896], [3.367, 7.894, 10.478], [0.559, 6.25, 8.504], [9.084, 4.483, 5.736], [8.705, 9.211, 11.382], [1.488, 8.949, 7.307], [4.232, 3.755, 9.654], [8.576, 0.774, 6.156], [6.12, 1.372, 5.474], [6.996, 5.216, 7.436], [7.029, 0.372, 6.41], [1.426, 3.557, 13.106], [2.605, 8.134, 6.421], [6.599, 0.377, 8.034], [6.583, 7.89, 5.964], [1.626, 2.263, 19.252], [5.494, 8.979, 21.033], [6.527, 5.522, 24.928], [1.608, 0.274, 23.122], [4.393, 3.752, 20.76], [2.719, 9.021, 23.404], [3.049, 7.466, 19.484], [9.385, 3.772, 22.923], [5.822, 3.742, 19.204], [1.928, 5.639, 19.377], [7.389, 2.212, 17.597], [9.851, 3.99, 20.864], [4.085, 2.024, 24.892], [8.999, 1.049, 17.193], [0.133, 0.27, 24.509], [4.138, 0.274, 22.928], [9.334, 2.023, 24.883], [2.722, 2.023, 23.412], [7.969, 5.521, 23.4], [9.332, 5.526, 24.879], [6.528, 9.017, 24.928], [2.963, 1.934, 20.979], [1.276, 2.022, 24.936], [5.384, 0.268, 24.513], [4.136, 3.771, 22.928], [8.273, 9.061, 21.187], [7.721, 5.106, 17.547], [6.854, 3.769, 23.121], [4.534, 7.152, 20.853], [5.382, 7.269, 24.506], [0.4, 9.078, 21.2], [5.383, 3.77, 24.514], [7.971, 2.021, 23.405], [8.348, 5.665, 21.257], [2.932, 9.114, 21.354], [1.605, 3.772, 23.122], [3.068, 5.498, 21.197], [5.615, 5.411, 21.069], [9.383, 7.27, 22.916], [6.855, 0.27, 23.118], [0.638, 7.802, 19.094], [7.787, 0.142, 15.732], [7.04, 2.07, 19.642], [0.13, 3.771, 24.511], [6.958, 8.939, 19.548], [2.719, 5.523, 23.406], [1.275, 5.524, 24.93], [9.387, 0.275, 22.921], [6.399, 3.636, 15.34], [4.133, 7.269, 22.922], [6.528, 2.018, 24.932], [4.436, 0.274, 20.763], [8.207, 1.73, 21.281], [0.237, 2.116, 20.856], [9.712, 0.332, 20.81], [5.495, 2.034, 21.06], [0.414, 5.819, 20.861], [3.222, 10.154, 19.157], [9.172, 2.653, 15.771], [0.13, 7.271, 24.503], [8.447, 7.277, 19.193], [1.602, 7.272, 23.111], [4.085, 9.019, 24.878], [7.969, 9.02, 23.398], [7.116, 5.457, 19.561], [3.128, 3.876, 19.139], [6.853, 7.271, 23.111], [1.277, 9.018, 24.928], [9.672, 7.402, 20.786], [9.334, 9.022, 24.873], [4.083, 5.524, 24.883], [5.892, 9.089, 14.445], [9.762, 6.676, 16.944], [1.46, 6.916, 11.981], [8.656, 5.287, 15.095], [5.023, 0.43, 16.511], [7.937, 4.025, 16.05], [0.867, 0.145, 19.398], [8.575, 0.161, 19.053], [2.337, 5.65, 15.594], [0.666, 4.046, 19.288], [9.882, 8.761, 12.827], [1.733, 6.061, 17.371], [7.772, 2.702, 12.323], [1.839, 9.072, 19.822], [0.908, 2.309, 16.062], [4.785, 2.816, 17.025], [10.382, 3.615, 12.588], [8.5, 4.901, 11.158], [8.355, 3.734, 19.661], [3.587, 4.51, 15.991], [0.097, 0.629, 15.933], [1.512, 2.384, 14.285], [6.268, 9.82, 16.064], [5.914, 7.166, 19.333], [8.591, 7.577, 11.155], [6.718, 8.743, 17.406], [3.256, 7.025, 15.146], [0.876, 8.011, 13.378], [5.972, 0.27, 19.338]]}, "structure_after_r2SCAN": {"cell_angstrom": [10.5, 10.5, 30.0], "elements": "O O Si O O O O Si Si O O Si O O O Si O O Si Si Si O O Si O O O Si O O Si Si O O O O O Si Si O O O Si Si O O Si O O Si O O O O O O O O O Si O Si Si O O O O Si Si O O Si Hf O O O Hf Hf O O O Hf O Hf O Hf Hf O O Hf Hf O O O O Hf O O O O Hf Hf O Hf Hf O O O O O O O O O Hf Hf Hf Hf O O O O O Hf O O Hf O O O O Hf O O O Hf Hf O O O Hf O O O Sr O O O W O O W O O O O W W Sr O O O O O O W O O O O W O", "tags": "1000101110101100011011011111001100111011010100010001010111100101000010001122121211112122222221222112121221121122111212221221111111121222112212211111111111111111111111111111", "positions_angstrom": [[9.531, 2.419, 10.472], [0.514, 7.755, 7.863], [7.578, 5.099, 5.901], [5.448, 2.96, 7.255], [3.183, -0.005, 10.743], [6.96, 9.418, 5.684], [1.974, 9.378, 13.542], [9.032, 3.432, 11.623], [2.631, 0.544, 9.314], [1.35, 4.02, 5.317], [0.655, 7.204, 14.924], [0.034, 3.964, 6.301], [1.234, 1.284, 9.627], [5.877, 0.955, 13.122], [3.249, 5.728, 5.547], [6.077, 6.374, 8.155], [7.47, 6.648, 5.327], [9.598, 6.22, 9.256], [10.152, 1.024, 9.938], [3.808, 7.034, 6.311], [3.892, 3.896, 11.221], [3.66, 5.494, 11.411], [5.039, 7.69, 5.482], [6.301, 2.06, 11.971], [1.838, 4.998, 13.776], [5.256, 9.474, 9.592], [5.151, 3.217, 11.986], [6.12, 9.85, 12.962], [6.71, 7.757, 7.588], [0.316, 5.029, 7.493], [6.556, 10.438, 9.557], [4.189, 9.23, 10.749], [4.504, 6.445, 7.685], [2.979, 3.756, 7.388], [6.336, 1.247, 10.553], [4.959, 9.112, 12.156], [2.412, 2.189, 17.1], [4.164, 3.02, 8.212], [8.321, 6.24, 10.249], [9.937, 10.267, 10.948], [4.05, 3.232, 5.064], [1.807, 6.014, 9.507], [5.555, 2.891, 5.649], [2.621, 6.565, 10.801], [9.461, 0.794, 8.495], [3.743, 1.508, 8.621], [9.966, 0.881, 6.966], [7.808, 9.588, 10.012], [0.534, 10.145, 6.653], [2.902, 4.169, 5.797], [2.411, 9.718, 8.392], [6.746, 6.265, 9.666], [6.595, 4.036, 5.137], [0.773, 4.268, 16.098], [0.008, 2.388, 6.689], [10.531, 2.325, 17.899], [7.628, 9.655, 12.521], [2.481, 3.28, 11.833], [3.432, 7.869, 10.401], [0.559, 6.25, 8.504], [9.084, 4.483, 5.736], [8.708, 9.174, 11.361], [1.488, 8.949, 7.307], [4.26, 3.767, 9.644], [8.576, 0.774, 6.156], [6.12, 1.372, 5.474], [6.996, 5.216, 7.436], [7.029, 0.372, 6.41], [1.416, 3.617, 13.031], [2.605, 8.134, 6.421], [6.599, 0.377, 8.034], [6.583, 7.89, 5.964], [1.72, 2.461, 19.156], [5.638, 9.194, 20.956], [6.705, 5.74, 24.844], [1.786, 0.492, 23.038], [4.528, 3.964, 20.676], [2.897, 9.239, 23.32], [3.146, 7.664, 19.426], [9.562, 3.99, 22.839], [5.942, 3.967, 19.132], [2.093, 5.806, 19.246], [7.473, 2.44, 17.532], [10.004, 4.231, 20.772], [4.262, 2.242, 24.808], [9.053, 1.248, 17.118], [0.31, 0.488, 24.425], [4.316, 0.492, 22.844], [9.511, 2.241, 24.799], [2.9, 2.241, 23.329], [8.146, 5.739, 23.316], [9.509, 5.744, 24.795], [6.706, 9.235, 24.844], [3.111, 2.153, 20.894], [1.453, 2.24, 24.852], [5.561, 0.486, 24.429], [4.313, 3.989, 22.845], [8.433, 9.28, 21.112], [7.87, 5.303, 17.494], [7.032, 3.987, 23.037], [4.67, 7.364, 20.767], [5.56, 7.487, 24.422], [0.572, 9.288, 21.131], [5.56, 3.988, 24.43], [8.148, 2.239, 23.322], [8.518, 5.899, 21.177], [3.084, 9.347, 21.263], [1.783, 3.99, 23.039], [3.228, 5.692, 21.11], [5.768, 5.626, 21.006], [9.56, 7.488, 22.833], [7.033, 0.488, 23.035], [0.738, 8.124, 18.944], [7.84, 0.334, 15.658], [7.159, 2.303, 19.581], [0.308, 3.989, 24.428], [7.088, 9.166, 19.482], [2.896, 5.741, 23.322], [1.452, 5.742, 24.846], [9.564, 0.493, 22.837], [6.475, 3.876, 15.294], [4.311, 7.487, 22.838], [6.705, 2.236, 24.848], [4.574, 0.491, 20.68], [8.347, 1.93, 21.201], [0.367, 2.354, 20.79], [9.85, 0.558, 20.729], [5.638, 2.258, 21.002], [0.58, 6.066, 20.721], [3.361, 10.368, 19.064], [9.253, 2.827, 15.693], [0.308, 7.489, 24.42], [8.57, 7.49, 19.118], [1.779, 7.49, 23.028], [4.263, 9.237, 24.794], [8.146, 9.238, 23.314], [7.248, 5.681, 19.49], [3.259, 4.068, 19.039], [7.03, 7.489, 23.027], [1.454, 9.236, 24.844], [9.821, 7.631, 20.695], [9.512, 9.24, 24.79], [4.261, 5.742, 24.8], [5.945, 9.125, 14.454], [9.855, 6.879, 16.903], [1.508, 7.002, 11.924], [8.734, 5.477, 15.023], [5.094, 0.629, 16.407], [8.031, 4.218, 15.985], [0.995, 0.387, 19.343], [8.698, 0.349, 18.982], [2.37, 5.765, 15.463], [0.783, 4.256, 19.185], [9.874, 8.733, 12.832], [1.859, 6.239, 17.274], [7.753, 2.696, 12.344], [1.97, 9.303, 19.722], [0.964, 2.469, 16.01], [4.874, 3.002, 16.953], [10.362, 3.655, 12.567], [8.472, 4.854, 11.112], [8.475, 3.952, 19.623], [3.609, 4.613, 15.861], [0.162, 0.786, 15.919], [1.534, 2.474, 14.235], [6.331, 9.993, 16.001], [6.038, 7.377, 19.264], [8.573, 7.539, 11.173], [6.807, 8.96, 17.372], [3.306, 7.097, 14.921], [0.917, 8.062, 13.33], [6.097, 0.5, 19.269]]}, "run_times": ["melt and quench of 2 cells with the learned potential PET-MAD, 64 runs (172 atoms): 2,326 to 5,954 s each on 4 vCPUs (AMD EPYC, Intel Xeon).", "r²SCAN relaxation, 128 runs (172 atoms): 147 to 1,812 s each on 16 vCPUs (AMD EPYC, Intel Xeon).", "HSE06 single point, 4 runs (172 atoms): 486 to 867 s each on 16 vCPUs (AMD EPYC, Intel Xeon)."]}